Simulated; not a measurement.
{"formula": "ZrPtSb", "space_group": "Pnma", "property": "electric field gradients and quadrupole couplings", "method": {"name": "r²SCAN", "program": "dft", "known_error": "These runs use's own PAW data, which differ from the ground state's."}, "notes": ["The gradients are for atoms at rest. Vzz is the tensor's principal value of largest size. A coupling is the size of eQVzz/h, for the isotope's tabulated quadrupole moment Q (Stone, IAEA, INDC(NDS)-0833, 2021).", "Spin–orbit coupling is left out, which can move the gradients at and beside Pt and Sb. In our tests it moved some heavy elements' by next to nothing, and Bi's in Bi₂Se₃ by over half.", "We haven't compared a gradient at Pt with measurement, so the known error doesn't cover it."], "caution": "Some of these results are doubtful; see the notes after them.", "values": {"sites": {"Zr": {"Vzz_1e21_V_per_m2": 3.57, "asymmetry": 0.74, "isotope": "91Zr", "quadrupole_coupling_size_MHz": 15.2, "highest_NQR_line_MHz": 4.2}, "Pt": {"Vzz_1e21_V_per_m2": -9.08, "asymmetry": 0.22, "Vzz_axis": "at 82° to its shortest bond (to Sb)"}, "Sb": {"Vzz_1e21_V_per_m2": 11.3, "asymmetry": 0.27, "isotope": "121Sb", "quadrupole_coupling_size_MHz": 148, "highest_NQR_line_MHz": 43.8}}}, "structure": {"cell": {"a": 6.9, "b": 4.038, "c": 8.675}, "sites": [["Zr", "4c", -0.0016, 0.25, 0.1636], ["Pt", "4c", 0.2085, 0.25, 0.6084], ["Sb", "4c", 0.3158, 0.25, 0.9034]], "relaxed_in": "r²SCAN", "starting_structure": "a calculated one from the Alexandria database"}, "ground_state": {"method": "r²SCAN", "program": "dft", "energy_above_hull_meV_per_atom": 184, "magnetic_order": "none"}, "notes_on_the_results": {"notes": ["By Löwdin's projections in the DFT code, Pt's d orbitals hold 9.05 electrons, and dxy + dx²−y² − (dxz + dyz)/2 − dz² is +0.02, with z along the axis of Vzz. These counts move charge from anions to cations, so they compare only between sites with like neighbours, and to about 0.03 electron. A positive imbalance makes Vzz more positive, but uneven p orbitals, which aren't counted, often outweigh it.", "The gradient at Pt is what is left of large parts that cancel.", "At Zr and Sb, a coarser mesh of k-points may change the gradient by up to a quarter, or by 0.04 × 10²¹ V/m² where it is small."]}, "run_times": {"this_property": ["r²SCAN single point with electric field gradients (12 atoms, 770 k-points): 2.4 min on 4 vCPUs (Intel Xeon).", "r²SCAN single point with electric field gradients on a coarser k-mesh as a check (12 atoms, 360 k-points): 32 s on 4 vCPUs (Intel Xeon).", "r²SCAN single point (12 atoms, 360 k-points): 55 s on 4 vCPUs (Intel Xeon).", "Together these used 15 vCPU-minutes."]}}